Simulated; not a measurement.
{"formula": "V5MnRu6", "space_group": "Cmmm", "property": "magnetocrystalline anisotropy and orbital moments", "method": {"name": "r²SCAN with spin–orbit coupling, in the projected form, by second variation, summed by tetrahedra", "program": "dft", "known_error": "On 20 ferromagnetic metals in our tests, given their measured structures and orders, it had the measured easy direction for 16 and the anisotropy constant within a factor of two for 10, but another order can reverse its sign. r²SCAN has no unique form for spins that can tilt. On 60 random magnets with small cells, in the DFT code but with smearing, older PAW data and coarser k-meshes, the spin–orbit part in its multicollinear form, which we trust less, differed from the projected form's by a median of 21%, and had the other sign for 6. In the projected form, second variation came within 10% of self-consistent runs for 56 of the 58 of those that had both."}, "notes": ["The anisotropy is for 0 K, and includes the dipolar energy. We haven't tested the orbital moments against measurements.", "An element's sites are numbered as they come in the structure.", "The remaining notes are on the crystal's structure and ground state.", "r²SCAN can give a metal moments that are too large, or that the real one lacks, and can choose the wrong order."], "caution": "Some of these results are doubtful; see the notes after them.", "structure": {"cell": {"a": 4.233, "b": 12.693, "c": 5.995}, "sites": [["V", "2a", 0, 0, 0], ["V", "4i", 0, 0.3324, 0], ["V", "4j", 0, 0.3378, 0.5], ["Mn", "2d", 0, 0, 0.5], ["Ru", "4l", 0, 0.5, 0.2465], ["Ru", "8n", 0, 0.1693, 0.2509]], "relaxed_in": "r²SCAN", "starting_structure": "a calculated one from the Alexandria database"}, "values": {"anisotropy_constant_MJ_per_m3": 0.037, "anisotropy_energy_meV_per_magnetic_atom": 0.0092, "easy_axis": "a", "hard_axis": "c", "direction_is_clear_of_the_k_point_error": false, "spin_magnetisation_T": 0.5, "orbital_moments_μB": {"spins along a": {"V1": -0.006, "V2": -0.003, "V3": -0.002, "Mn": 0.019, "Ru1": -0.01, "Ru2": 0.011}, "spins along b": {"V1": -0.007, "V2": -0.004, "V3": -0.005, "Mn": 0.018, "Ru1": -0.008, "Ru2": 0.011}}}, "ground_state": {"method": "r²SCAN", "program": "dft", "energy_above_hull_meV_per_atom": 14, "magnetic_order": "ferromagnetic"}, "notes_on_the_results": {"notes": ["Spin–orbit coupling is added to the collinear state by second variation. In r²SCAN the spin moments within atomic spheres are V1 0.72, V2 0.72, V3 0.51, Mn 3.74, Ru1 0.04, Ru2 −0.10 μB. The magnetic atoms are taken to be those of V1, V2 and Mn.", "The easiest direction comes out as a. Spins along b cost 0.0092 meV per magnetic atom more, and along c, the hardest, 0.0396. The barrier between the first two is K = 0.0366 MJ/m³, to within about 0.0224 from the k-points and how they are summed. K is too near its error, so which direction is easier isn't settled.", "In meV per magnetic atom, the energy along b less that along a is made of +0.0006 from spin–orbit coupling in second variation with smearing, +0.0013 from removing the smearing and +0.0072 from the dipolar fields between the atoms (without a sample's shape). Half the change in each element's spin–orbit energy is V −0.0026, Mn −0.0037, Ru +0.0074. That splits what two elements cause together equally between them, and would add up to the first part if second order were exact. The shares leave out what removing the smearing adds, so they are at best a rough guide to which element causes the anisotropy.", "Orbital moments are means over a site's atoms, projected on orthogonalised (Löwdin) atomic orbitals, in second variation, and positive where parallel to the atom's spin.", "The anisotropy field 2|K|/M would be 0.184 T and the hardness 0.43, but no field, magnetic hardness or energy product is given as a value, since K's sign isn't settled.", "The elements' parts nearly cancel, so second variation may be far off a self-consistent result.", "The dipolar part is summed over the spin density of the run without spin–orbit coupling. It leaves out each atom's field on itself, taking an atom to be all the points that lie nearest to it. With touching spheres as the atoms, it would be +0.0073 meV per magnetic atom, in place of +0.0072.", "In its projected form, r²SCAN sees the spin density only along the direction that is being tested, so a tilt of the spins away from that direction has no exchange field.", "The finest k-mesh has 2,400 points. The directions' energies are summed on it by tetrahedra, which have no smearing but converge more slowly with the k-mesh. The density, the spin and orbital moments and the elements' shares have a Gaussian smearing of 0.1 eV. The PAW data and the cutoff, of 528 eV, are the defaults of the DFT code."]}, "run_times": {"this_property": ["r²SCAN single point (12 atoms, 300 k-points, spin-polarised): 23 s on 8 vCPUs (Intel Xeon).", "NumPy and SciPy, dipolar sum over the spin density: 4 s on 8 vCPUs (Intel Xeon).", "r²SCAN single point with force-theorem magnetic anisotropy, continued from the converged state (12 atoms, 300 k-points, 2,400-point k-mesh for the non-self-consistent bands, spin-polarised): 3.8 min on 8 vCPUs (Intel Xeon).", "Together these used 34 vCPU-minutes."]}}